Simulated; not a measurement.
{"formula": "Ca2AuSb", "space_group": "P4/mmm", "property": "electric field gradients and quadrupole couplings", "method": {"name": "r²SCAN+rVV10", "program": "dft", "known_error": "These runs use's own PAW data, which differ from the ground state's."}, "notes": ["The gradients are for atoms at rest. Vzz is the tensor's principal value of largest size. A coupling is the size of eQVzz/h, for the isotope's tabulated quadrupole moment Q (Stone, IAEA, INDC(NDS)-0833, 2021).", "Spin–orbit coupling is left out, which can move the gradients at and beside Au and Sb. In our tests it moved some heavy elements' by next to nothing, and Bi's in Bi₂Se₃ by over half."], "caution": "Some of these results are doubtful; see the notes after them.", "structure": {"cell": {"a": 5.235, "c": 3.747}, "sites": [["Ca", "2e", 0, 0.5, 0.5], ["Au", "1a", 0, 0, 0], ["Sb", "1c", 0.5, 0.5, 0]], "relaxed_in": "r²SCAN+rVV10", "starting_structure": "a calculated one from the Alexandria database"}, "values": {"sites": {"Ca": {"Vzz_1e21_V_per_m2": -0.66, "asymmetry": 0.96, "isotope": "43Ca", "quadrupole_coupling_size_MHz": 0.649, "highest_NQR_line_MHz": 0.125}, "Au": {"Vzz_1e21_V_per_m2": -12.4, "asymmetry": 0.0, "Vzz_axis": "along c", "isotope": "197Au", "quadrupole_coupling_size_MHz": 164, "highest_NQR_line_MHz": 82.1}, "Sb": {"Vzz_1e21_V_per_m2": 6.52, "asymmetry": 0.0, "isotope": "121Sb", "quadrupole_coupling_size_MHz": 85.6, "highest_NQR_line_MHz": 25.7}}}, "ground_state": {"method": "r²SCAN+rVV10", "program": "dft", "energy_above_hull_meV_per_atom": 117, "magnetic_order": "none"}, "notes_on_the_results": {"notes": ["By Löwdin's projections in the DFT code, Au's d orbitals hold 9.75 electrons, and dxy + dx²−y² − (dxz + dyz)/2 − dz² is +0.01, with z along the axis of Vzz. These counts move charge from anions to cations, so they compare only between sites with like neighbours, and to about 0.03 electron. A positive imbalance makes Vzz more positive, but uneven p orbitals, which aren't counted, often outweigh it.", "The gradient at Au is less sure than the known error says. Those of linear gold(I) were 11 to 38% too small, and those of square-planar gold(III) up to 1.9 mm/s off, most of all where the measured one is near zero.", "At Ca and Sb, a coarser mesh of k-points may change the gradient by up to a quarter, or by 0.04 × 10²¹ V/m² where it is small.", "Where the asymmetry is near 1, Vzz's sign and axis say little.", "The remaining notes are on the crystal's structure and ground state.", "The crystal's relaxation began in space group P4mm with 4 atoms in the primitive cell, and ended within 0.03 Å of the higher symmetry of space group P4/mmm.", "Another structure of this formula, one from our own calculations in space group P2_1/m, lies 116 meV per atom below the crystal."]}, "run_times": {"this_property": ["r²SCAN+rVV10 single point with electric field gradients (4 atoms, 9,450 k-points): 57 s on 4 vCPUs (Intel Xeon).", "r²SCAN+rVV10 single point with electric field gradients on a coarser k-mesh as a check (4 atoms, 3,630 k-points): 59 s on 4 vCPUs (Intel Xeon).", "r²SCAN+rVV10 single point (4 atoms, 1,944 k-points): 30 s on 4 vCPUs (Intel Xeon).", "Together these used 9.7 vCPU-minutes."]}}